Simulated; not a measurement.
{"material": "amorphous B₄₆Na₂₀Si₂₀Ge₁₄ oxide", "family": "silicate glasses and oxynitrides", "design": {"base": "B", "second": "Na", "second_percent": 20, "third": "Si", "third_percent": 20, "fourth": "Ge", "fourth_percent": 14, "nitrogen": 0}, "nominal_atomic_percent": {"B": 18.62, "Ge": 5.67, "Na": 8.1, "O": 59.51, "Si": 8.1}, "method": "One cell of this glass, which learned potentials quenched from the melt and DFT then relaxed. One cell's values scatter about the glass's. Springs kept the hot anions from pairing. So fast a quench leaves more disorder than a real glass has, and the composition may really crystallise or unmix. VASP then calculated the cells in r²SCAN+rVV10 at one k-point, without spin. A cell counts as relaxed if no force is over 0.15 eV/Å. A learned potential proposes how the ions follow a strain or a field, and directions in which it slides are pinned. That can leave one cell's modulus a fifth too high. The moduli are Voigt's averages, an upper bound. Neighbours are counted within 1.32 times the cation's usual distance to its three nearest anions, and their means are over the cations. The mean bond length averages each kind of bond's median. The formation energy is from the elements' crystals and molecules, whose runs had their own cutoff and k-meshes, with no correction. The electrons' responses are plain r²SCAN's. The spectrum is of independent electrons on a finer mesh, with the empty bands raised by HSE06's shift. Tauc's line is fitted where α is 30,000 to 100,000 per cm, and no gap is given where it ends well below the cells' lowest transitions. The index is at 633 nm, from ε∞ in a finite field, with that spectrum's dispersion.", "check_against_measurements": {"summary": "Against measurements on dense films and bulk glasses of oxides and oxynitrides, this method's mean error, and its root-mean-square error in a change, were: density 1% low and 5% (45 cases); Young's modulus 18% low and 21% (29 cases); index 1% high and 3% (34 cases); dielectric constant κ 3% low and 37% (76 cases); Tauc gap 13% low and 23% (31 cases, and 1 with no value). Over amorphous materials of all sorts, they were 1% high and 2% for 50 bond lengths, and 1% high and 13% for 53 coordination numbers. No formation energy or thermal conductivity was compared.", "properties": {"density": {"bar": "met", "least_change_taken_as_resolved": "12%"}, "Young's modulus": {"bar": "missed, with an error in a change of 21% (23% among films), against a bar of 11% and 64% for predicting no change", "least_change_taken_as_resolved": "26%"}, "refractive index": {"bar": "missed, with an error in a change of 4.1% among films, against a bar of 3.5% and 19% for predicting no change", "least_change_taken_as_resolved": "7%"}, "dielectric constant κ": {"bar": "missed, with an error in a change of 37% (45% among films), against a bar of 15% and 90% for predicting no change", "least_change_taken_as_resolved": "57%"}, "Tauc gap": {"bar": "missed, with an error in a change of 23%, against a bar of 9% and 39% for predicting no change", "least_change_taken_as_resolved": "26%"}, "mean bond length": {"bar": "missed, with an error in a change of 2.7% among films, against a bar of 2% and 22% for predicting no change", "least_change_taken_as_resolved": "4%"}, "mean coordination number": {"bar": "missed, with an error in a change of 13% (15% among films), against a bar of 10% and 69% for predicting no change", "least_change_taken_as_resolved": "17%"}}}, "atoms_in_the_cell": {"B": 18, "Ge": 6, "Na": 8, "O": 59, "Si": 8}, "density_g_per_cm3": 2.519, "youngs_modulus_gpa": 30.53, "mean_coordination": 3.875, "mean_bond_length_angstrom": 1.779, "formation_energy_ev_per_atom": -2.431, "bulk_modulus_gpa": 24.587, "shear_modulus_gpa": 11.805, "failures": [], "structure_from_the_learned_potential": {"cubic_cell_side_angstrom": 11.046, "positions_angstrom": {"B": [[1.794, 3.692, 6.794], [2.165, 9.845, 9.447], [9.84, 6.665, 4.937], [2.881, 10.451, 0.635], [11.011, 6.4, 9.695], [7.89, 7.528, 0.444], [9.068, 0.347, 6.113], [8.247, 0.068, 9.369], [4.846, 7.741, 2.735], [0.85, 7.839, 4.555], [8.267, 3.685, 0.575], [6.863, 0.326, 7.339], [0.364, 7.272, 0.975], [7.961, 2.413, 5.528], [6.132, 6.407, 4.503], [10.066, 10.888, 2.643], [4.463, 9.751, 10.202], [4.585, 4.01, 0.375]], "Ge": [[4.657, 10.868, 5.656], [3.114, 2.238, 4.645], [1.252, 9.713, 2.671], [6.048, 10.168, 2.825], [6.038, 3.699, 5.374], [8.654, 8.489, 3.05]], "Na": [[1.859, 7.569, 7.836], [5.794, 2.534, 2.535], [8.722, 4.588, 3.628], [5.91, 2.824, 8.516], [0.732, 0.712, 7.175], [10.404, 4.672, 7.481], [10.618, 9.645, 10.346], [10.083, 8.878, 7.45]], "O": [[9.93, 9.664, 3.247], [1.856, 10.293, 10.771], [2.518, 2.197, 2.989], [10.897, 6.708, 8.437], [0.119, 6.053, 1.571], [9.476, 4.018, 1.143], [0.326, 0.158, 2.423], [5.307, 4.854, 1.221], [5.669, 9.151, 10.25], [6.21, 7.056, 5.697], [3.121, 0.704, 5.542], [8.947, 6.985, 3.848], [6.519, 0.356, 1.681], [1.431, 6.661, 4.166], [3.509, 9.424, 9.265], [9.771, 5.494, 5.472], [9.067, 0.646, 2.215], [2.646, 4.823, 2.723], [4.549, 9.157, 5.995], [10.73, 7.743, 5.25], [5.109, 8.91, 2.075], [1.46, 9.053, 4.272], [5.852, 7.099, 3.368], [5.808, 6.446, 9.799], [8.616, 8.339, 1.296], [10.131, 10.67, 6.145], [7.4, 2.751, 4.327], [6.495, 5.104, 4.388], [4.15, 10.646, 0.152], [4.084, 6.901, 7.209], [2.129, 3.381, 5.448], [7.335, 9.411, 3.706], [1.251, 9.717, 8.528], [7.181, 6.472, 0.88], [3.564, 3.214, 0.822], [5.509, 0.531, 7.01], [10.911, 5.08, 10.206], [7.187, 2.961, 6.573], [0.999, 3.0, 7.535], [0.262, 7.413, 10.659], [6.293, 8.274, 7.922], [4.985, 4.367, 6.712], [9.093, 1.714, 5.725], [3.758, 5.779, 4.912], [7.65, 4.406, 10.656], [5.205, 0.068, 4.014], [8.33, 0.528, 10.714], [2.741, 10.305, 1.977], [3.563, 7.276, 2.737], [2.384, 4.962, 7.158], [0.679, 8.372, 1.691], [7.154, 0.641, 8.649], [7.723, 10.957, 6.395], [5.147, 4.064, 10.201], [0.973, 3.567, 1.181], [7.623, 2.584, 1.121], [9.114, 10.286, 8.902], [4.765, 2.814, 4.485], [7.905, 7.913, 10.152]], "Si": [[10.917, 4.668, 0.725], [6.412, 7.922, 9.497], [6.286, 5.349, 10.953], [3.787, 5.436, 6.515], [5.291, 7.9, 6.713], [7.924, 0.973, 1.126], [2.398, 3.441, 1.944], [2.845, 6.12, 3.625]]}}, "structure_relaxed_by_dft": {"cubic_cell_side_angstrom": 10.933, "positions_angstrom": {"B": [[1.757, 3.665, 6.818], [2.139, 9.725, 9.395], [9.65, 6.542, 4.904], [2.829, 10.333, 0.703], [10.88, 6.341, 9.595], [7.855, 7.488, 0.452], [9.122, 0.366, 5.968], [8.227, 0.092, 9.217], [4.756, 7.604, 2.666], [0.795, 7.723, 4.598], [8.095, 3.641, 0.494], [6.88, 0.389, 7.192], [0.297, 7.178, 1.023], [7.977, 2.362, 5.35], [6.118, 6.315, 4.429], [9.925, 10.845, 2.679], [4.455, 9.746, 10.137], [4.494, 4.02, 0.35]], "Ge": [[4.618, 10.765, 5.538], [3.024, 2.213, 4.64], [1.183, 9.607, 2.736], [5.909, 10.021, 2.697], [6.022, 3.612, 5.292], [8.528, 8.437, 3.07]], "Na": [[1.954, 7.421, 7.881], [5.615, 2.375, 2.476], [8.614, 4.519, 3.468], [6.082, 2.926, 8.464], [0.83, 0.688, 7.177], [10.182, 4.588, 7.42], [10.462, 9.546, 10.277], [10.097, 8.774, 7.355]], "O": [[9.778, 9.632, 3.317], [1.809, 10.142, 10.725], [2.452, 2.122, 2.975], [10.798, 6.651, 8.335], [0.033, 5.943, 1.592], [9.298, 3.935, 1.097], [0.307, 0.192, 2.45], [5.223, 4.867, 1.198], [5.715, 9.253, 10.116], [6.238, 6.953, 5.631], [3.055, 0.676, 5.536], [8.757, 6.896, 3.82], [6.44, 0.284, 1.548], [1.393, 6.54, 4.257], [3.503, 9.342, 9.225], [9.59, 5.352, 5.399], [8.936, 0.707, 2.211], [2.55, 4.732, 2.732], [4.55, 9.049, 5.868], [10.522, 7.634, 5.223], [5.03, 8.729, 1.922], [1.428, 8.93, 4.326], [5.773, 7.018, 3.323], [5.707, 6.539, 9.738], [8.549, 8.322, 1.307], [10.179, 10.572, 6.052], [7.302, 2.636, 4.187], [6.454, 5.009, 4.29], [4.092, 10.604, 0.218], [4.129, 6.83, 7.165], [2.048, 3.359, 5.449], [7.166, 9.332, 3.679], [1.245, 9.591, 8.457], [7.162, 6.415, 0.876], [3.518, 3.176, 0.822], [5.522, 0.557, 6.849], [10.754, 5.014, 10.09], [7.266, 2.931, 6.439], [0.931, 3.002, 7.555], [0.237, 7.333, 10.59], [6.311, 8.269, 7.807], [5.037, 4.293, 6.681], [9.147, 1.705, 5.475], [3.747, 5.663, 4.9], [7.515, 4.386, 10.45], [5.031, 0.069, 3.844], [8.362, 0.526, 10.572], [2.697, 10.145, 2.04], [3.466, 7.164, 2.731], [2.439, 4.883, 7.193], [0.576, 8.253, 1.787], [7.158, 0.729, 8.508], [7.755, 10.914, 6.259], [5.014, 4.13, 10.043], [0.916, 3.473, 1.147], [7.42, 2.548, 1.005], [9.031, 10.147, 8.73], [4.686, 2.754, 4.468], [7.889, 7.871, 10.046]], "Si": [[10.748, 4.577, 0.712], [6.401, 7.971, 9.392], [6.184, 5.372, 10.817], [3.823, 5.351, 6.506], [5.316, 7.827, 6.617], [7.834, 0.961, 1.065], [2.333, 3.361, 1.93], [2.784, 6.011, 3.652]]}}, "run_times": ["melt and quench on the learned potential PET-MAD-S 1.6 (with VASP's single points, to correct its pressure), 6 runs (96 to 101 atoms): 6,578 to 14,777 s each on 4 vCPUs (AMD EPYC).", "r²SCAN+rVV10 relaxation in VASP, 6 runs (96 to 101 atoms): 758 to 1,376 s each on 16 vCPUs (AMD EPYC).", "r²SCAN response to a field in VASP, 4 runs (96 to 101 atoms): 1,434 to 2,473 s each on 16 vCPUs (AMD EPYC).", "r²SCAN+rVV10 force constants in VASP, 4 runs (96 to 101 atoms): 939 to 1,616 s each on 16 vCPUs (AMD EPYC).", "r²SCAN+rVV10 elastic constants in VASP, 6 runs (96 to 101 atoms): 1,551 to 2,439 s each on 16 vCPUs (AMD EPYC).", "HSE06 levels in VASP, 4 runs (96 to 101 atoms): 122 to 182 s each on 16 vCPUs (AMD EPYC).", "r²SCAN optical spectrum in VASP, 4 runs (96 to 101 atoms): 528 to 898 s each on 16 vCPUs (AMD EPYC, Intel Xeon).", "r²SCAN response to a field in VASP (again, by damped steps, as the Born charges had missed their sum rule), 3 runs (96 to 101 atoms): 1,917 to 3,921 s each on 16 vCPUs (AMD EPYC)."]}